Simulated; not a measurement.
{"formula": "BiCdNpO6", "space_group": "P-31c", "property": "spin–orbit splittings at the band edges", "method": {"name": "r²SCAN with spin–orbit coupling", "program": "dft", "known_error": "In our tests on 11 semiconductors with no atom heavier than tellurium, r²SCAN's split-off energies were typically 5% under the measured ones (in Carrier and Wei, arXiv:cond-mat/0403409), while its gaps are usually too narrow, and its spin splittings have had only one test against measurement (Sakano et al., arXiv:1205.3005)."}, "notes": ["The bands, and so the gap, were made self-consistent with spin–orbit coupling, with no atom moved.", "The crystal has an inversion, which with time reversal keeps every level twofold, so no band's spins are split.", "The remaining notes are on the crystal's structure and ground state.", "Where empty 5f levels set the gap, that in r²SCAN can be far narrower than a hybrid functional's, and we haven't tested it against measurement.", "With spin–orbit coupling a gap in r²SCAN is usually too narrow, so it needn't be nearer the real one than the gap without."], "values": {"r²SCAN_gap_without_the_coupling_eV": 0.54, "r²SCAN_gap_with_the_coupling_eV": 0.37, "valence_top_at": "M", "conduction_bottom_at": "Γ", "valence_spin_splitting_meV": 0, "valence_spin_splitting_coefficient_α_eV_Å": 0, "conduction_spin_splitting_meV": 0, "conduction_spin_splitting_coefficient_α_eV_Å": 0}, "structure": {"cell": {"a": 5.622, "c": 9.783}, "sites": [["Bi", "2b", 0, 0, 0], ["Cd", "2c", "1/3", "2/3", 0.25], ["Np", "2d", "2/3", "1/3", 0.25], ["O", "12i", 0.038, 0.3659, 0.6341]], "relaxed_in": "r²SCAN", "starting_structure": "a calculated one from the Alexandria database"}, "ground_state": {"method": "r²SCAN", "program": "dft", "energy_above_hull_meV_per_atom": 103, "magnetic_order": "none"}, "notes_on_the_results": {"notes": ["Without the coupling, neither edge is a threefold level that lies clear of the other bands, so no split-off energy is given."]}, "run_times": {"this_property": ["r²SCAN+SOC single point with band energies (18 atoms, 75 k-points, with a search for the band edges over many further k-points): 5.5 min on 16 vCPUs (Intel Xeon)."]}}